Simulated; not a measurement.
{"formula": "YGa5", "space_group": "Cmmm", "property": "optical response and colour of a metal", "method": {"name": "r²SCAN", "program": "dft", "known_error": "In our tests on 21 metals, its reflectance near 633 nm missed the measured one by 4 percentage points in the median, but by 19 to 28 in copper, TiN and AuAl₂, and in an earlier test by 38 in VN."}, "notes": ["The spectrum is that of independent particles, without local fields or spin–orbit coupling. The free electrons' damping isn't calculated, but taken as 0.1 eV. The transitions between bands are smeared by 0.1 eV, and their lifetimes, which would smooth peaks and dips, are left out.", "A reflectance is a flat surface's at normal incidence, and the colour is that of its mirror reflection in daylight. They and ε are means over polarisations. The film is free-standing and has that mean ε, and the sunlight is AM1.5G. The sphere is far smaller than the wavelength, and a value for a range is a mean over photon energy.", "The lowest plasmon is taken as the first energy at which ε₁ rises through zero with an ε₂ under 2, or under 5 if that zero is sharp. The strongest peak of energy loss can lie far higher. Over 8 eV ε₁ often grazes zero, so the plasmon can be many eV wide, and another zero could have counted. Its energy hasn't been tested against measurement."], "values": {"unscreened_plasma_energy_of_free_electrons_eV": 6.47, "least_unscreened_plasma_energy_over_polarisations_eV": 5.37, "polarisation_of_plasmon_and_onset": "along c", "lowest_plasmon_eV": 13.86, "interband_onset_eV": null, "reflectance_percent": {"450 nm": 75, "550 nm": 77, "633 nm": 78, "650 nm": 78}, "permittivity_at_633_nm": {"ε1": -30, "ε2": 40}, "interband_ε2": {"0.5 eV": 140, "0.75 eV": 101, "1 eV": 66, "1.25 eV": 52, "1.5 eV": 45, "2 eV": 37, "3 eV": 15, "5 eV": 4.5}, "plasmonic_quality_−ε1/ε2_at_633_nm": 0.75, "colour_CIELAB": {"L*": 91, "a*": 0, "b*": 2, "C*": 2}, "sunlight_absorbed_by_an_opaque_piece_percent": 23, "daylight_through_a_10_nm_film_percent": 10, "width_of_hyperbolic_range_eV": 0.0, "absorption_of_a_small_sphere_in_water_um2_per_um3": {"400 to 700 nm": 7.4, "700 to 1350 nm": 2.2}, "mean_interband_ε2_from_800_to_2500_nm": 76}, "structure": {"cell": {"a": 4.191, "b": 12.054, "c": 4.455}, "sites": [["Y", "2a", 0, 0, 0], ["Ga", "2c", 0.5, 0, 0.5], ["Ga", "4i", 0, 0.317, 0], ["Ga", "4j", 0, 0.1739, 0.5]], "relaxed_in": "r²SCAN", "starting_structure": "a calculated one from the Alexandria database"}, "ground_state": {"method": "r²SCAN", "program": "dft", "energy_above_hull_meV_per_atom": 128, "magnetic_order": "none"}, "notes_on_the_results": {"notes": ["The free electrons' plasma energy is 6.47 eV (6.9 along a, 5.4 along b and 7.1 along c). The plasmon is given for light polarised along c, where the crystal conducts best. With the transitions between bands, the lowest plasmon lies at 13.86 eV, where that polarisation's ε₁ rises through zero and ε₂, with the free electrons' part, is 0.13.", "For light polarised along c, the ε₂ of the transitions between bands is already over 1 at 0.3 eV, the lowest energy that is looked at, so no onset is given. A clear window, in which it stays under 1 just above the plasmon, is looked for only where the plasmon lies under 5 eV.", "At 633 nm, depending on the polarisation, it reflects 78% along a, 77% along b and 80% along c, a contrast of 2 points by the unrounded values.", "The absorption of a small sphere of it in water has no strong, clear peak between 0.5 and 5 eV, but rises to 63 μm² per μm³ by 5 eV. The sphere's plasmon needs ε₁ near −3.5 and a small ε₂.", "From 1.43 eV to 1.68 eV, ε₁ is negative for one polarisation and positive for another. But to count as hyperbolic it has to be larger in size than ε₂ in both, and no such range is 0.05 eV wide. Within that stretch it comes nearest at 1.56 eV, where ε is −19 + 50i along a, 9.6 + 55i along b and −33 + 38i along c."]}, "run_times": {"this_property": ["r²SCAN single point with independent-particle optics (6 atoms, 540 k-points, 270-point k-mesh for the optics, 78 bands, k·p interpolation between the k-points): 33 s on 4 vCPUs (AMD EPYC)."]}}